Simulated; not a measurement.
{"formula": "FeRuO4", "space_group": "P2_1/c", "property": "relaxed structure and formation energy", "method": {"name": "r²SCAN", "program": "dft", "known_error": "On oxides and halides in our tests, it missed measured formation enthalpies by 0.07 eV per atom and volumes by 1% on average. Its competing phases and elements may have used any of our builds. Put on one zero, their energies agreed within 0.13 meV per atom in nine of ten, but about one magnetic run in fifty ended in another state."}, "notes": ["A learned potential took the relaxation's first steps, and DFT finished it. No distortion of lower symmetry was looked for, except any that an order of spins or orbitals brings, so the crystal may be unstable against one.", "The hull is built from a list of measured and predicted phases of these elements, in the same method. Most of those were relaxed by a learned potential and then loosely by DFT, which in a few left the potential's cell as it was.", "In our tests the cohesive energies of 22 transition metals missed by 0.4 eV per atom on average, and a compound carries its elements' errors in proportion.", "A label such as O1 counts that element's sites, in the structure's order.", "Our list of phases has no other structure of this formula, so none was compared.", "Its gap is called direct or indirect in the zone of the magnetic cell, which is twice as large as the crystal's primitive cell and folds its bands.", "The calculation leaves out spin–orbit coupling, which is strong on Ru, and can change or remove the moments, and with them the order and any gap.", "r²SCAN can choose the wrong magnetic order, or give one to a crystal that really has none."], "caution": "Some of these results are doubtful; see the notes after them.", "values": {"formation_energy_eV_per_atom": -1.326, "energy_above_hull_meV_per_atom": 0, "cohesive_energy_eV_per_atom": 5.05, "band_gap_eV": 0.32, "gap_is_direct": false, "least_direct_gap_eV": 0.38, "density_g_per_cm3": 5.91, "volume_Å3_per_atom": 10.35, "magnetic_order": "antiferromagnetic", "kind_of_order_is_decided_in_this_method": true, "net_moment_μB_per_formula_unit": 0.0, "dimensions_of_bonding": 3, "is_polar": false, "nearest_neighbours_Å": {"Ru–O": 1.93, "Fe–O": 1.95}, "neighbours": {"Fe": "6 O (2 at 1.95, 2 at 1.99 and 2 at 2.00 Å) [FeO₆ octahedron, angles 79 to 101°]", "Ru": "6 O (2 at 1.93, 2 at 1.94 and 2 at 1.96 Å) [RuO₆ octahedron, angles 81 to 99°]", "O1": "1 Ru at 1.93 Å and 2 Fe at 1.95 and 2.00 Å", "O2": "2 Ru at 1.94 and 1.96 Å and 1 Fe at 1.99 Å"}, "shortest_distances_of_other_pairs_Å": {"Fe–Ru": 3.01, "Fe–Fe": 3.55, "Ru–Ru": 3.55}, "lowest_mixture_of_other_formulas": [{"formula": "FeRu2O6", "space_group": "P4_2/mnm", "share_of_atoms": 0.75, "formation_energy_eV_per_atom": -1.29, "structure_is_by_analogy": true}, {"formula": "FeO2", "space_group": "P4_2/mnm", "share_of_atoms": 0.25, "formation_energy_eV_per_atom": -1.422, "structure_is_from": "our own calculations"}], "energy_above_that_mixture_meV_per_atom": -3}, "structure": {"cell": {"a": 5.459, "b": 4.518, "c": 5.473, "beta": 113.12}, "sites": [["Fe", "2a", 0, 0, 0], ["Ru", "2d", 0.5, 0, 0.5], ["O", "4e", 0.1606, 0.1985, 0.3542], ["O", "4e", 0.348, 0.7096, 0.6601]], "relaxed_in": "r²SCAN", "before_relaxation": {"source": "a calculated one from the Alexandria database", "space_group": "P2_1/c", "cell": {"a": 5.54, "b": 4.589, "c": 5.533, "beta": 112.71}, "sites": [["Fe", "2a", 0, 0, 0], ["Ru", "2d", 0.5, 0, 0.5], ["O", "4e", 0.1622, 0.1964, 0.3554], ["O", "4e", 0.3529, 0.7095, 0.6608]]}}, "notes_on_the_results": {"notes": ["Through its 6 O, Fe shares edges with 2 Ru, and corners with 4 Fe (Fe–O–Fe 128°) and 4 Ru. Through its 6 O, Ru shares edges with 2 Fe, and corners with 4 Fe and 4 Ru (Ru–O–Ru 131°).", "The formation energy is relative to ferromagnetic bcc Fe, hcp Ru and O₂ molecules.", "The relaxed crystal is itself among the listed phases, one from Alexandria.", "In its magnetic order, a distortion shifts atoms by up to 0.05 Å, which is averaged out in the structure that is given. Before that averaging, Fe has 6 O at 1.91 to 2.03 Å; Ru has 6 O at 1.89 to 1.98 Å.", "Without a U, the gap in r²SCAN of a compound with moments on an open d shell can be several times too narrow."]}, "run_times": {"relaxation_and_ground_state": ["The learned potential PET-OMat, first guess at the structure, which DFT may not use (12 atoms): 11 s on 4 vCPUs (AMD EPYC).", "r²SCAN single point, 7 runs (12 atoms): from 16 s (160 k-points, spin-polarised, light settings) to 35 s (192 k-points, spin-polarised, light settings) on 4 vCPUs (Intel Xeon), summing to 3.2 min.", "r²SCAN single point, 23 runs (spin-polarised): from 5 s (12 atoms, 160 k-points, light settings) to 63 s (24 atoms, 336 k-points) on 16 vCPUs, summing to 6.8 min.", "r²SCAN relaxation (12 atoms, 288 k-points, spin-polarised, 7 steps): 3.5 min on 16 vCPUs (Intel Xeon).", "r²SCAN relaxation, 7 runs (spin-polarised): from 15 s (12 atoms, 288 k-points, 6 steps) to 85 s (24 atoms, 360 k-points, 4 steps) on 16 vCPUs, summing to 5.7 min.", "r²SCAN single point with band energies, 3 runs (24 atoms, 336 k-points, spin-polarised): from 24 s (bands at 15 k-points) to 89 s (bands at 40 k-points) on 16 vCPUs, summing to 2.6 min.", "Together these used 5.2 vCPU-hours."]}}